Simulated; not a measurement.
{"material": "amorphous Al₇₀Ta₂₄Ti₆ oxide", "nominal_atomic_percent": {"Al": 25.27, "O": 63.9, "Ta": 8.66, "Ti": 2.17}, "how_its_cells_were_made": "The learned potential PET-MAD-S 1.6 cooled 6 melts of about 99 atoms (starting temperature 3800 to 4300 K) at 83 to 94 K/ps, with its pressure corrected to DFT's, to 45% of their starting temperature, and then to 300 K in a few ps. VASP, in r²SCAN+rVV10 without spin, then relaxed each glass's atoms and volume at 0 K. Springs kept the hot anions from pairing. So fast a quench leaves more disorder than a real glass has, and the composition may really crystallise or unmix.", "cell": "Number 1 of 6. One cell's values scatter about the glass's.", "atoms_in_the_cell": {"Al": 25, "O": 64, "Ta": 9, "Ti": 2}, "structure": {"method": "A learned potential's quench, last relaxed in r²SCAN+rVV10 by our DFT code.", "cubic_cell_side_angstrom": 10.58, "positions_angstrom": {"Al": [[2.24, 4.68, 2.8], [4.39, 7.71, 0.33], [1.66, 0.52, 2.48], [3.15, 6.89, 4.19], [6.81, 5.74, 0.09], [3.65, 5.51, 8.56], [6.08, 3.55, 9.41], [0.54, 2.58, 3.41], [4.48, 9.69, 4.06], [8.29, 1.71, 4.94], [6.74, 3.32, 2.15], [9.71, 4.38, 5.42], [4.09, 3.32, 0.48], [1.83, 9.05, 9.71], [10.11, 7.66, 8.8], [2.26, 5.15, 5.93], [0.4, 4.46, 8.18], [2.25, 0.81, 5.39], [2.07, 8.26, 2.21], [4.01, 2.28, 3.52], [9.24, 7.39, 4.02], [7.77, 2.96, 7.61], [7.74, 1.17, 10.18], [1.97, 5.51, 10.58], [8.21, 5.88, 7.93]], "O": [[7.5, 7.68, 4.0], [7.67, 2.65, 9.32], [6.43, 8.82, 7.61], [7.94, 1.55, 6.65], [0.56, 1.76, 1.76], [7.56, 0.06, 4.81], [3.24, 0.4, 1.73], [1.91, 9.94, 6.25], [3.13, 10.17, 9.11], [1.04, 0.94, 4.12], [5.92, 7.17, 10.1], [8.27, 7.48, 9.01], [3.71, 0.68, 4.32], [3.37, 6.52, 10.06], [9.83, 7.27, 2.37], [8.1, 9.23, 0.39], [5.24, 0.99, 6.95], [2.78, 8.57, 0.63], [4.38, 4.13, 9.41], [0.28, 5.46, 0.55], [0.02, 8.32, 10.38], [9.72, 2.74, 4.65], [9.28, 5.6, 4.26], [0.99, 10.54, 10.33], [4.87, 2.71, 2.09], [9.43, 0.84, 10.55], [2.68, 2.06, 6.51], [7.22, 5.07, 9.11], [0.48, 4.33, 2.96], [0.69, 4.48, 6.34], [7.19, 0.05, 8.91], [2.98, 5.09, 4.35], [3.55, 4.56, 6.96], [7.63, 6.32, 1.53], [10.47, 8.19, 4.92], [2.84, 4.46, 1.14], [9.92, 8.76, 7.41], [0.15, 2.96, 9.09], [4.94, 6.87, 4.63], [1.44, 7.93, 8.37], [6.09, 4.17, 0.59], [7.08, 1.36, 1.24], [5.23, 9.43, 10.55], [8.51, 3.91, 1.82], [2.18, 6.94, 5.81], [5.37, 9.3, 5.55], [8.7, 4.25, 6.9], [5.11, 1.84, 10.08], [3.12, 8.64, 3.65], [7.25, 2.12, 3.55], [4.93, 7.07, 1.91], [9.99, 5.94, 8.26], [8.99, 10.21, 2.55], [0.87, 9.54, 2.18], [2.61, 2.11, 10.45], [1.89, 5.05, 8.86], [4.86, 2.98, 4.92], [2.13, 6.58, 2.65], [5.71, 9.83, 2.82], [2.38, 2.88, 3.32], [7.26, 6.49, 6.57], [6.04, 3.39, 7.55], [4.54, 6.78, 7.57], [6.36, 4.73, 3.29]], "Ta": [[4.41, 2.81, 6.64], [9.66, 5.38, 2.02], [0.93, 8.42, 6.45], [3.96, 0.41, 10.53], [9.93, 9.8, 0.86], [6.94, 8.79, 9.55], [6.33, 6.53, 3.04], [7.26, 0.26, 2.81], [5.71, 7.45, 6.35]], "Ti": [[0.78, 1.84, 10.38], [6.6, 10.54, 6.69]]}}, "density": {"method": "The volume that VASP's r²SCAN+rVV10 gave after the learned potential's quench.", "known_error": "It was 4% from the measured density (root mean square) in 45 oxide glasses and dense films.", "g_per_cm3": 4.8}, "thermal_conductivity": {"method": "Calculated by the harmonic theory of Allen and Feldman, in r²SCAN+rVV10 without spin, by our plane-wave PAW DFT code. That relaxed the cell's atoms again at its volume, to 0.003 eV/Å, and found its force constants by perturbation theory, at 500 eV and Γ. They were interpolated to 4×4×4 wavevectors, with the long-ranged forces of the Born charges. A mode's diffusivity sums its couplings to the others by the heat flux, and we gave that sum's delta function a Gaussian's standard deviation of 1.4 meV, which is four spacings of the lower half of the modes. The modes have Bose–Einstein statistics, and the structure is frozen at every temperature. Anharmonicity, the long free paths of sound waves, any electrons' heat and a film's interfaces are left out.", "known_error": "It usually reads low, and it failed its check on films. For about 55 bulk oxide glasses at room temperature, it gave a median 0.8 of the measured value, and 0.65 to 1.1 for eight in ten. About a quarter of those were measured as diffusivities, which we multiplied by our own heat capacities. For 19 oxide and nitride films the median was 0.8 too, but that range was 0.5 to 1.6, and it predicted the changes between one laboratory's films no better than assuming none. In–Zn and In–Ga–Zn oxides read 0.45 to 0.75, and no oxide of Hf or Zr could be checked. Other temperatures are nearly unchecked, and the cold values can be much lower still, as Si₃N₄'s was at 100 K.", "at_300_k_w_per_m_k": 0.955, "along_x_y_and_z_at_300_k_w_per_m_k": [0.958, 0.97, 0.937], "by_temperature_w_per_m_k": {"100 K": 0.391, "150 K": 0.595, "200 K": 0.75, "250 K": 0.868, "300 K": 0.955, "400 K": 1.07, "500 K": 1.14, "600 K": 1.18}}, "dielectric_response": {"method": "Perturbation theory in r²SCAN+rVV10 by our DFT code, on a shifted 2×2×2 mesh, with the ions' part from the harmonic modes at Γ. One soft mode can dominate that part in a cell.", "known_error": "These weren't themselves checked against measurements. In 356 oxide cells both constants were a median 2% above those of a method in VASP, whose static constant erred by about 25% against measured oxides. That one was 1.6 to 1.8 times too high for five of nine films with much La or Zr, and only 0.4 to 0.6 of the four highest measured constants, those of Nb₂O₅, SrTa₂O₆, LaLuO₃ and a bismuth borate.", "electronic_dielectric_constant": 3.33, "static_dielectric_constant": 10.8, "mean_born_charges_e": {"Al": 2.98, "O": -2.01, "Ta": 5.08, "Ti": 4.1}}, "run_times": ["r²SCAN+rVV10 relaxation, perturbation theory with a field and Allen–Feldman sums in our DFT code (100 atoms): 387 s on 16 vCPUs (AMD EPYC)."]}